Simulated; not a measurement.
{"property": "capture of carriers at a defect's level", "host": "crystalline InGaZnO₄, with Ga and Zn ordered in rows", "formula": "InGaZnO4", "space_group": "P2/m", "defect": "W on a site of In", "symbol": "W_In", "level": "(+3/+2)", "lies_on": "site 2 of In's 2 kinds (6 O at a mean 2.19 Å in the crystal)", "series": ["Capture at the levels of W_In in crystalline InGaZnO₄, with Ga and Zn ordered in rows", "Capture at the (+3/+2) level of W_In in crystalline InGaZnO₄, with Ga and Zn ordered in rows, alone and with a neighbouring defect", "Capture at the (+3/+2) level of defects on a site of In in crystalline InGaZnO₄, with Ga and Zn ordered in rows", "Capture at the (+3/+2) level of W on a cation's site, in several hosts"], "method": "Every value is calculated by DFT, and not measured, in our plane-wave PAW DFT code. Each is under its method's name: the screened hybrid HSE06; DD-r²SCAN, which is r²SCAN with a share of 1/ε∞ = 0.247 of unscreened exact exchange; the middle-range hybrid HISS; or plain r²SCAN, whose gap is too narrow. The cell has 168 sites, on r²SCAN's lattice, with one mean-value k-point and smooth cutoffs centred on 510 eV (HSE06 and HISS) and 540 eV (DD-r²SCAN and r²SCAN). Each charge's start came from a search of many sites, shapes and spins in r²SCAN and HSE06, on an earlier build. HSE06 relaxed those starts. To find two states that a downhill path joins, one charge's structure is then given the other charge and relaxed. Each method relaxed both states at those spins, and followed each along the line through the minima, with closed shells kept unpolarised. Lower electronic states were searched for at both minima's structures, and not at the other points. The points take a looser SCF tolerance than the default, which moved a test's energy by under 0.2 meV. Where the carrier leaves its orbital on the defect, the difference of the two curves is extended as a straight line. Levels have Kumagai and Oba's correction (Phys. Rev. B 89, 195205), and count from that method's own band edges. The ions beyond the cell are added, as a second vibration that a point charge displaces, to the relaxation energies, Huang–Rhys factors, light, barriers and cross-sections. Cross-sections follow Alkauskas, Yan and Van de Walle (Phys. Rev. B 90, 075202), on each method's anharmonic curves. All take HSE06's electron–phonon coupling with the bands within 26 meV of the edge, uncorrected for the cell's charge, and a point charge's Sommerfeld factor at HSE06's harmonic mean mass. That analysis is by our own code. There is no spin–orbit coupling, dispersion term, vibrational entropy or narrowing of the gap by vibrations.", "lab_check": {"result": "This kind missed most of the marks that were set before it was compared with measurements. Only its levels passed. The figures are HSE06's, mostly for Si, Ge and GaN, and no gate oxide or silicon nitride was checked.", "levels": "Passed in HSE06 and DD-r²SCAN, and missed in the other two. 55 of 57 were found, and missed by 0.13 eV on average (10% of the gap), and by up to 0.67. DD-r²SCAN's missed by 0.13, HISS's by 0.18 and r²SCAN's by 0.28. Differences within a host missed by 0.14 eV, which is 90% of their mean size, though those over 0.2 eV had the right sign in 93% of pairs. The only three in oxides (Ga₂O₃ and ZnO) were all about 0.4 eV too shallow (34 to 71% of their depth). HSE06's gaps of GaN and AlN are 8% too narrow, and the other hybrids' 5 to 16% too wide. Oxides' gaps may be further off.", "relaxation_energies": "Missed. 20 were too large by 0.17 eV on average (53% of the measured mean), as an offset and not a factor, and the other hybrids' were larger still. In GaN about 0.07 eV of that comes from how the measured ones are defined. Changes within a host were good to 28%, and those over 0.1 eV had the right sign in 96% of pairs. Ten phonon energies were 37% too low, largely as they leave out the ions beyond the cell.", "light": "Missed. All 16 energies were too low, by 0.45 eV on average (17%; DD-r²SCAN's missed by 12% and HISS's by 11%) and by up to 1.3 in ZnO, though changes over 0.2 eV within a host all had the right sign. Ten widths in GaN were within 11% on average, but their order was unreliable.", "cross_sections": "Missed badly. 30 of 44 got a value. The 16 that release under three times their relaxation energy were off by a median factor of 10, and by up to 10⁵. The other 14 were off by a median factor of about 6,000, and by up to 10¹⁰ or more, nearly all too low, as were all 7 at attractive centres.", "barriers": "Missed. The cross-sections' own had a value for only 11, which missed by 0.02 eV on average, or as much as their size. Of the 16 classical barriers on the curves, 8 were under 0.1 eV, and the rest were 0.12 to 2.3 eV. So a high barrier or a small cross-section here doesn't show that the real capture is slow."}, "known_error": "A random sample, of 69 levels of 25 defects, was repeated in HSE06 in a cell about twice as large, at one k-point. In gaps over 2 eV the levels moved by 0.3% of the gap on average, the relaxation energies by 1.5% of their mean and the barriers by 5% of theirs. In narrower gaps those were 1.3%, 7% and 27%, the last mostly in a few cases. Cross-sections typically moved under twofold, but at worst by over 10⁵ (in Ge). By the later, fuller set of those repeats, about one in nine distances between the minima, and one in seven Huang–Rhys factors, moved by 10% or more. Searching 26 crossings in all coordinates changed their barriers by about 20% of their mean, and lowered 5 by over 0.1 eV. In a small cell, VASP's HSE06 repeated 172 sums of the two relaxation energies to 0.3% of their mean in the wider gaps, and to 0.5% in the narrower. In one more it ended in another electronic state, and was 55% higher. A barrier that rests on an extended curve is rough. Searching 61 defects again, with three times the random moves, found a lower state at 7 of their 183 stable charges (4%).", "definitions": "Q is the mass-weighted distance along the straight line from the higher charge's minimum (x = 0) to the lower's (x = 1). A charge's relaxation energy is its energy at the other's structure above its own minimum. Its phonon energy is from the cell's curvature along Q about that minimum, and its Huang–Rhys factor counts the phonons in its relaxation. A barrier on the curves is the least classical energy at which the two states meet, with the carrier at its band's edge. Tunnelling or a crossing off the line can make a real activation energy far lower, and a repulsive centre's field adds to it. Marcus's is (released − λ)²/4λ, for the mean relaxation energy λ, where the two are within twofold. A capture is inverted if it releases more than the final charge's relaxation energy. Light's energies are vertical ones, between the level and that band's edge. They're given where they lie in the gap and both charges keep the carrier on the defect, and don't show that it glows. A width is at half height, for a Gaussian. It takes one vibration along the line for all those in the cell, and so is narrower than they would give wherever soft and stiff ones both take part. A cross-section is for direct capture by many phonons alone, into one final structure, and is the coefficient over √(3kT/m), with the density-of-states mass. It leaves out capture through excited or hydrogen-like states, other vibrations, Auger capture and light, so a real one can be far larger. The carrier is taken to be in its band, though many oxides trap holes by themselves. A host's atom between the sites, with an empty site beside it, has sometimes just swung aside by about 1 Å, with its bonds whole. A small v is a vacancy.", "band_gap_eV": {"HSE06": 3.02, "DD-r²SCAN": 4.08, "HISS": 4.04, "r²SCAN": 1.79}, "level_above_valence_band_eV": {"HSE06": 2.06, "DD-r²SCAN": 2.49, "HISS": 2.42, "r²SCAN": 1.26}, "distance_between_the_minima_u½Å": {"HSE06": 7.93, "DD-r²SCAN": 7.71, "HISS": 6.91, "r²SCAN": 7.89}, "longest_move_of_an_atom_Å": {"HSE06": 0.53, "DD-r²SCAN": 0.51, "HISS": 0.48, "r²SCAN": 0.53}, "part_of_each_relaxation_energy_from_ions_beyond_the_cell_eV": 0.26, "states": [{"charge": 3, "net_spin_μB": 0, "structure_in_HSE06": "One W lies on a 6-fold site of In, with 6 O at 1.84 to 2.05 Å. Of the host's other atoms, these have drawn together: In–O from 3.38 to 2.37 Å.", "relaxation_energy_eV": {"HSE06": 1.09, "DD-r²SCAN": 1.17, "HISS": 1.21, "r²SCAN": 0.94}, "phonon_energy_meV": {"HSE06": 17, "DD-r²SCAN": 18, "HISS": 18, "r²SCAN": 17}, "Huang_Rhys_factor": {"HSE06": 51.0, "DD-r²SCAN": 55.0, "HISS": 56.0, "r²SCAN": 45.0}}, {"charge": 2, "net_spin_μB": 1, "structure_in_HSE06": "One W lies on a 6-fold site of In, with 6 O at 1.91 to 2.04 Å.", "relaxation_is_a_rough_one_from_an_extended_curve_in": "r²SCAN", "relaxation_energy_eV": {"HSE06": 1.16, "DD-r²SCAN": 1.26, "HISS": 1.31, "r²SCAN": 0.92}, "phonon_energy_meV": {"HSE06": 16, "DD-r²SCAN": 16, "HISS": 17, "r²SCAN": 16}, "Huang_Rhys_factor": {"HSE06": 59.0, "DD-r²SCAN": 65.0, "HISS": 66.0, "r²SCAN": 45.0}}], "electron_capture": {"reaction": "W_In(+3) + e⁻ → W_In(+2)", "centre": "attractive", "energy_released_eV": {"HSE06": 0.96, "DD-r²SCAN": 1.6, "HISS": 1.63, "r²SCAN": 0.53}, "barrier_rests_on_an_extended_curve_in": "DD-r²SCAN and r²SCAN", "barrier_on_the_curves_eV": {"HSE06": 0.02, "DD-r²SCAN": 0.04, "HISS": 0.03, "r²SCAN": 0.07}, "Marcus's_barrier_eV": {"HSE06": 0.01, "DD-r²SCAN": 0.03, "HISS": 0.03, "r²SCAN": 0.04}, "emitted_light_eV": {"DD-r²SCAN": 0.34, "HISS": 0.31}, "absorbed_light_that_frees_the_carrier_eV": {"HSE06": 2.04, "DD-r²SCAN": 2.77, "HISS": 2.84, "r²SCAN": 1.48}, "doubts_on_the_cross_section": "A value over 1.7e-13 cm² passes what s-wave scattering allows at 300 K, so it only shows that the capture is very fast.", "direct_multiphonon_cross_section_at_300_K_cm²": {"HSE06": 4.5e-13, "DD-r²SCAN": 2.1e-13, "HISS": 2e-13, "r²SCAN": 6.6e-14}, "its_range_among_the_hybrids_in_decades": 0.4, "in_HSE06": {"coupling_eV_per_u½Å": 0.019, "coupling_taken_at": "W_In(+2)", "Sommerfeld_factor_at_300_K": 21.0, "coefficient_at_300_K_cm³_per_s": 1.1e-05, "cross_section_cm²": {"150 K": 9.2e-13, "450 K": 2.9e-13}, "its_activation_energy_near_300_K_eV": -0.03}}, "hole_capture": {"reaction": "W_In(+2) + h⁺ → W_In(+3)", "centre": "repulsive", "energy_released_eV": {"HSE06": 2.06, "DD-r²SCAN": 2.49, "HISS": 2.42, "r²SCAN": 1.26}, "barrier_on_the_curves_eV": {"r²SCAN": 0.05}, "Marcus's_barrier_eV": {"HSE06": 0.19, "DD-r²SCAN": 0.33, "HISS": 0.26, "r²SCAN": 0.03}, "emitted_light_eV": {"HSE06": 0.98, "DD-r²SCAN": 1.32, "HISS": 1.2, "r²SCAN": 0.31}, "its_width_at_0_K_eV": {"HSE06": 0.36, "DD-r²SCAN": 0.37, "HISS": 0.38}, "absorbed_light_that_frees_the_carrier_eV": {"DD-r²SCAN": 3.75, "HISS": 3.73}, "doubts_on_the_cross_section": "The coupling along the line is very weak, as it is where symmetry forbids it, so other vibrations, or a band just past the edge, may carry the capture. A point charge overstates the repulsion of so heavy or weakly screened a carrier.", "direct_multiphonon_cross_section_at_300_K_cm²": {"HSE06": "under 1e-24", "DD-r²SCAN": "under 1e-24", "HISS": "under 1e-24", "r²SCAN": 3.1e-22}, "in_HSE06": {"coupling_eV_per_u½Å": 0.0018, "coupling_taken_at": "W_In(+3)", "Sommerfeld_factor_at_300_K": 1.3e-06}}, "agreement_between_methods": {"the_level_lies": {"in the gap's upper half": "HSE06, DD-r²SCAN, HISS and r²SCAN"}, "the_lower_barrier_on_the_curves_is": {"the electron's": "HSE06, DD-r²SCAN and HISS", "neither, within 0.05 eV or both too high": "r²SCAN"}, "the_electron's_capture_is": {"not inverted": "HSE06 and r²SCAN", "inverted": "DD-r²SCAN and HISS"}, "the_hole's_capture_is": {"inverted": "HSE06, DD-r²SCAN, HISS and r²SCAN"}, "range_of_λ_among_the_hybrids_as_percent_of_its_mean": 12}, "atoms_in_HSE06": {"orbital_that_takes_the_carrier": "By Löwdin's projections at x = 0.4 and one k-point, which can make like atoms differ, it has 66% on W1 (mostly d), and 1% on the half of the atoms that is furthest from the defect.", "bonds_and_near_distances_that_change_most_Å_from_+3_to_+2": ["In2–O8 2.374 → 3.317", "O7–In1 2.565 → 3.307", "O7–Ga1 2.962 → 2.246", "O8–Ga2 2.952 → 2.252", "O1–In2 2.895 → 2.335", "O1–W1 1.842 → 2.035"], "columns": "atom | place at x = 0, in Å from the defect's middle | move to x = 1, in Å | moments at x = 0 and 1, in μB | Bader charges likewise", "nearest_atoms": ["W1 | 0.00 0.00 0.00 | 0.03 -0.04 -0.03 | 0.00 0.79 | 3.25 2.91", "O1 | -1.21 0.85 1.10 | -0.24 0.01 -0.05 | 0.00 0.03 | -1.20 -1.31", "O2 | -1.33 -0.81 -1.00 | -0.07 -0.05 0.01 | 0.00 -0.01 | -1.21 -1.27", "O3 | 0.18 -1.57 1.03 | -0.13 -0.20 0.02 | 0.00 0.03 | -1.25 -1.31", "O4 | 0.07 1.63 -1.11 | -0.07 0.06 0.01 | 0.00 0.03 | -1.30 -1.31", "O5 | 1.55 0.85 0.94 | -0.10 -0.06 0.00 | 0.00 -0.01 | -1.29 -1.27", "O6 | 1.50 -0.83 -1.11 | 0.01 -0.09 0.01 | 0.00 0.03 | -1.32 -1.31", "In1 | -1.67 -2.98 0.19 | 0.03 0.03 -0.23 | 0.00 0.00 | 1.99 1.99", "In2 | -3.46 -0.10 -0.46 | 0.13 0.07 0.43 | 0.00 0.00 | 1.99 1.99", "O7 | -1.53 -2.83 2.75 | -0.04 -0.04 0.52 | 0.00 0.00 | -1.33 -1.33", "O8 | -3.37 -0.12 -2.83 | 0.04 0.04 -0.52 | 0.00 0.00 | -1.33 -1.33", "Ga1 | -1.62 -2.89 5.71 | 0.02 0.01 -0.19 | 0.00 0.00 | 1.97 1.99", "Ga2 | -3.33 -0.06 -5.79 | 0.00 -0.01 0.18 | 0.00 0.00 | 1.97 1.99"]}, "curves_in_HSE06": {"columns": "x | Q in u½Å | the cell's energy in eV above its own minimum, of W_In(+3) | of W_In(+2). Brackets mark a point that the curve leaves out, as one charge's electrons are changing their state there or before it, and a dash one that wasn't obtained.", "points": ["-0.65 | -5.18 | 2.695 | –", "-0.54 | -4.27 | 1.473 | –", "-0.40 | -3.16 | 0.627 | –", "-0.32 | -2.53 | 0.352 | (1.441)", "0.00 | 0.00 | 0.000 | 0.903", "0.20 | 1.59 | 0.063 | 0.616", "0.40 | 3.17 | 0.198 | 0.391", "0.60 | 4.76 | 0.364 | 0.205", "0.80 | 6.34 | 0.562 | 0.062", "1.00 | 7.93 | 0.825 | 0.000", "1.32 | 10.44 | 1.591 | 0.285", "1.44 | 11.40 | 2.119 | 0.641", "1.60 | 12.65 | 3.156 | 1.469", "1.73 | 13.71 | 4.542 | 2.684"]}, "host_crystal": {"primitive_cell_Å": ["6.6346 0.0248 0.0275", "-1.6479 2.8543 0.0000", "1.6985 0.9806 8.6074"], "supercell_matrix": [[-2, -3, 1], [0, 3, -1], [-1, -3, -1]], "nearest_image_Å": 13.2, "means_over_directions_in_r²SCAN": {"optical_permittivity": 4.05, "static_permittivity": 11.9, "mean_longitudinal_optical_phonon_meV": 70}, "masses_of_one_band_and_valley_in_HSE06": {"electron": {"density_of_states": 0.25, "harmonic_mean": 0.25}, "hole": {"density_of_states": 2.1, "harmonic_mean": 1.7}}}, "run_times": ["HSE06 relaxation and search for lower electronic states in our DFT code, 3 runs (168 atoms): 24 to 49 s each on one H200.", "HSE06 in our DFT code: both charges' relaxations, the points of both curves, and the searches for lower electronic states (168 atoms): 297 s on one H200.", "HSE06 relaxation of the perfect supercell, and band edges in the primitive cell, in our DFT code (168 atoms): 20 s on one H200.", "HSE06 electron–phonon couplings with the band edges in our DFT code (168 atoms): 149 s on one H200.", "DD-r²SCAN in our DFT code: both charges' relaxations, the points of both curves, and the searches for lower electronic states (168 atoms): 328 s on one H100.", "DD-r²SCAN relaxation of the perfect supercell, and band edges in the primitive cell, in our DFT code (168 atoms): 27 s on one H200.", "HISS in our DFT code: both charges' relaxations, the points of both curves, and the searches for lower electronic states (168 atoms): 357 s on one H200.", "HISS relaxation of the perfect supercell, and band edges in the primitive cell, in our DFT code (168 atoms): 41 s on one H200.", "r²SCAN in our DFT code: both charges' relaxations, the points of both curves, and the searches for lower electronic states (168 atoms): 824 s on 32 vCPUs (AMD EPYC).", "r²SCAN relaxation of the perfect supercell, and band edges in the primitive cell, in our DFT code (168 atoms): 18 s on 32 vCPUs (AMD EPYC)."]}